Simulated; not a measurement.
{"series": "recombinative desorption, as the site's atoms change (reaction: F* + H* → HF(g); crystal: Ge; face: (001)-2×1; cover of the other sites: none; site: neighbouring atoms of two dimers in one row)", "what_changes": "the site's atoms", "about": "These values are gathered from the members' own records, and the series may have further members that aren't given here. A pair of members is compared in the methods that have both. The methods disagree on it if two put it in opposite orders, each by more than any stated margin, and it's otherwise too close to tell if one is within that margin. Signs are counted likewise. A percentage is null where the mean size is within the margin. Agreement between methods doesn't show that they're right.", "quantities": [{"quantity": "the barrier from the lowest earlier minimum on the surface to the saddle, in eV", "methods_and_checks": ["Plane-wave PAW DFT on slabs in the DFT code, with no zero-point terms. A learned potential proposed the structures, r²SCAN+rVV10 converged them, and any other method is a single point on those. This sort of step missed our check against measurements. Against 6 measured barriers to the desorption of H₂ from Si, Ge and diamond, and of HCl and HBr from Ge, with zero-point terms added and the lowest of our mechanisms for each, r²SCAN+rVV10 was off by 0.33 eV on average (15% of their mean size), and too high in 4. On the same structures the error was 0.34 eV (15%) in HSE06-D3(BJ), 0.43 eV (19%) in rev-vdW-DF2, 0.49 eV (21%) in RPBE. Of 8 differences over 0.3 eV between those cases, r²SCAN+rVV10 had the right sign in 8, and was off by 0.63 eV (39%) on average. Most of the references rest on desorption peaks with an assumed prefactor, and are uncertain by about 15%. The largest misses, on diamond, are each for one mechanism. RPBE has no dispersion term, so can put a state that dispersion binds, as it does a large adsorbed molecule, far too high. The methods' agreement is therefore also counted without it."], "members": [{"member": "at neighbouring atoms of two dimers in one row (Ge–F and Ge–H)", "r²SCAN+rVV10": 1.67, "HSE06-D3(BJ)": 1.73, "rev-vdW-DF2": 1.39, "RPBE": 1.47}, {"member": "at neighbouring atoms of two dimers in one row (Ge–F and Sn–H)", "r²SCAN+rVV10": 1.36, "HSE06-D3(BJ)": 1.44, "rev-vdW-DF2": 1.13, "RPBE": 1.2}], "agreement": {"margin": 0.03, "all methods but RPBE": {"on_each_member's_sign": {"agree": 2, "disagree": 0}, "on_each_pair's_order": {"agree": 1, "disagree": 0}}, "all methods": {"on_each_member's_sign": {"agree": 2, "disagree": 0}, "on_each_pair's_order": {"agree": 1, "disagree": 0}}, "HSE06-D3(BJ) against r²SCAN+rVV10": {"on_each_member's_sign": {"agree": 2, "disagree": 0}, "on_each_pair's_order": {"agree": 1, "disagree": 0}, "mean_difference": 0.07, "mean_absolute_difference_as_percent_of_the_mean_size": 4.6, "mean_absolute_difference_in_changes_between_members_as_percent_of_their_mean_size": 6.5}, "rev-vdW-DF2 against r²SCAN+rVV10": {"on_each_member's_sign": {"agree": 2, "disagree": 0}, "on_each_pair's_order": {"agree": 1, "disagree": 0}, "mean_difference": -0.255, "mean_absolute_difference_as_percent_of_the_mean_size": 16.8, "mean_absolute_difference_in_changes_between_members_as_percent_of_their_mean_size": 16.1}, "RPBE against r²SCAN+rVV10": {"on_each_member's_sign": {"agree": 2, "disagree": 0}, "on_each_pair's_order": {"agree": 1, "disagree": 0}, "mean_difference": -0.18, "mean_absolute_difference_as_percent_of_the_mean_size": 11.9, "mean_absolute_difference_in_changes_between_members_as_percent_of_their_mean_size": 12.9}}}, {"quantity": "the largest rise on the whole way from the reactants to the products, any desorption included, in eV", "methods_and_checks": ["Plane-wave PAW DFT on slabs in the DFT code, with no zero-point terms. A learned potential proposed the structures, r²SCAN+rVV10 converged them, and any other method is a single point on those. This sort of step missed our check against measurements. Against 6 measured barriers to the desorption of H₂ from Si, Ge and diamond, and of HCl and HBr from Ge, with zero-point terms added and the lowest of our mechanisms for each, r²SCAN+rVV10 was off by 0.33 eV on average (15% of their mean size), and too high in 4. On the same structures the error was 0.34 eV (15%) in HSE06-D3(BJ), 0.43 eV (19%) in rev-vdW-DF2, 0.49 eV (21%) in RPBE. Of 8 differences over 0.3 eV between those cases, r²SCAN+rVV10 had the right sign in 8, and was off by 0.63 eV (39%) on average. Most of the references rest on desorption peaks with an assumed prefactor, and are uncertain by about 15%. The largest misses, on diamond, are each for one mechanism. RPBE has no dispersion term, so can put a state that dispersion binds, as it does a large adsorbed molecule, far too high. The methods' agreement is therefore also counted without it."], "members": [{"member": "at neighbouring atoms of two dimers in one row (Ge–F and Ge–H)", "r²SCAN+rVV10": 1.67, "HSE06-D3(BJ)": 1.73, "rev-vdW-DF2": 1.39, "RPBE": 1.47}, {"member": "at neighbouring atoms of two dimers in one row (Ge–F and Sn–H)", "r²SCAN+rVV10": 1.36, "HSE06-D3(BJ)": 1.44, "rev-vdW-DF2": 1.13, "RPBE": 1.2}], "agreement": {"margin": 0.03, "all methods but RPBE": {"on_each_member's_sign": {"agree": 2, "disagree": 0}, "on_each_pair's_order": {"agree": 1, "disagree": 0}}, "all methods": {"on_each_member's_sign": {"agree": 2, "disagree": 0}, "on_each_pair's_order": {"agree": 1, "disagree": 0}}, "HSE06-D3(BJ) against r²SCAN+rVV10": {"on_each_member's_sign": {"agree": 2, "disagree": 0}, "on_each_pair's_order": {"agree": 1, "disagree": 0}, "mean_difference": 0.07, "mean_absolute_difference_as_percent_of_the_mean_size": 4.6, "mean_absolute_difference_in_changes_between_members_as_percent_of_their_mean_size": 6.5}, "rev-vdW-DF2 against r²SCAN+rVV10": {"on_each_member's_sign": {"agree": 2, "disagree": 0}, "on_each_pair's_order": {"agree": 1, "disagree": 0}, "mean_difference": -0.255, "mean_absolute_difference_as_percent_of_the_mean_size": 16.8, "mean_absolute_difference_in_changes_between_members_as_percent_of_their_mean_size": 16.1}, "RPBE against r²SCAN+rVV10": {"on_each_member's_sign": {"agree": 2, "disagree": 0}, "on_each_pair's_order": {"agree": 1, "disagree": 0}, "mean_difference": -0.18, "mean_absolute_difference_as_percent_of_the_mean_size": 11.9, "mean_absolute_difference_in_changes_between_members_as_percent_of_their_mean_size": 12.9}}}, {"quantity": "the reaction energy, in eV", "methods_and_checks": ["Plane-wave PAW DFT on slabs in the DFT code, with no zero-point terms. A learned potential proposed the structures, r²SCAN+rVV10 converged them, and any other method is a single point on those. This sort of step missed our check against measurements. Against 6 measured barriers to the desorption of H₂ from Si, Ge and diamond, and of HCl and HBr from Ge, with zero-point terms added and the lowest of our mechanisms for each, r²SCAN+rVV10 was off by 0.33 eV on average (15% of their mean size), and too high in 4. On the same structures the error was 0.34 eV (15%) in HSE06-D3(BJ), 0.43 eV (19%) in rev-vdW-DF2, 0.49 eV (21%) in RPBE. Of 8 differences over 0.3 eV between those cases, r²SCAN+rVV10 had the right sign in 8, and was off by 0.63 eV (39%) on average. Most of the references rest on desorption peaks with an assumed prefactor, and are uncertain by about 15%. The largest misses, on diamond, are each for one mechanism. RPBE has no dispersion term, so can put a state that dispersion binds, as it does a large adsorbed molecule, far too high. The methods' agreement is therefore also counted without it."], "members": [{"member": "at neighbouring atoms of two dimers in one row (Ge–F and Ge–H)", "r²SCAN+rVV10": 1.4, "HSE06-D3(BJ)": 1.17, "rev-vdW-DF2": 1.05, "RPBE": 0.82}, {"member": "at neighbouring atoms of two dimers in one row (Ge–F and Sn–H)", "r²SCAN+rVV10": 1.06, "HSE06-D3(BJ)": 0.84, "rev-vdW-DF2": 0.72, "RPBE": 0.48}], "agreement": {"margin": 0.03, "all methods but RPBE": {"on_each_member's_sign": {"agree": 2, "disagree": 0}, "on_each_pair's_order": {"agree": 1, "disagree": 0}}, "all methods": {"on_each_member's_sign": {"agree": 2, "disagree": 0}, "on_each_pair's_order": {"agree": 1, "disagree": 0}}, "HSE06-D3(BJ) against r²SCAN+rVV10": {"on_each_member's_sign": {"agree": 2, "disagree": 0}, "on_each_pair's_order": {"agree": 1, "disagree": 0}, "mean_difference": -0.225, "mean_absolute_difference_as_percent_of_the_mean_size": 18.3, "mean_absolute_difference_in_changes_between_members_as_percent_of_their_mean_size": 2.9}, "rev-vdW-DF2 against r²SCAN+rVV10": {"on_each_member's_sign": {"agree": 2, "disagree": 0}, "on_each_pair's_order": {"agree": 1, "disagree": 0}, "mean_difference": -0.345, "mean_absolute_difference_as_percent_of_the_mean_size": 28.0, "mean_absolute_difference_in_changes_between_members_as_percent_of_their_mean_size": 2.9}, "RPBE against r²SCAN+rVV10": {"on_each_member's_sign": {"agree": 2, "disagree": 0}, "on_each_pair's_order": {"agree": 1, "disagree": 0}, "mean_difference": -0.58, "mean_absolute_difference_as_percent_of_the_mean_size": 47.2, "mean_absolute_difference_in_changes_between_members_as_percent_of_their_mean_size": 0.0}}}]}